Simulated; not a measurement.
{"property": "how strain changes a hop's barrier", "host": "rutile GeO2", "formula": "GeO2", "defect": "an interstitial Ga", "symbol": "Ga_i", "method": "Plane-wave PAW DFT, in a supercell of 144 sites with one k-point away from Γ, Gaussian smearing of 0.01 eV and no symmetry, at 0 K and without vibrations, dispersion or spin–orbit coupling. The starts are the lowest form and the highest saddle of the lowest path for long-range travel that a search with elastic bands had found in r²SCAN, without strain and with an older build. r²SCAN relaxed the atoms to 0.005 eV/Å without strain, and to 0.01 at each strain of the series. The saddle, to twice those forces, came from a minimum-mode search that tested its curvature and order once but not its ends, and was mostly followed by relaxations across that mode and our own Newton steps along it. HSE06 and PBEsol each moved the atoms again, without strain. Each method has its own lattice and elastic constants, and its cutoff's middle is 570 eV in r²SCAN, 510 eV in HSE06 and 510 eV in PBEsol. Each relaxed cell was searched for lower electronic states. A strained one starts from the unstrained structure and magnetic order, so another form may come lower under strain. Dipoles come from the stress less the perfect supercell's, averaged over the defect's own symmetry. Charged formation energies have Kumagai and Oba's correction, with r²SCAN's static permittivity and its slope in the strain. Their dipoles take the band edge's own slope, in place of the program's estimated offset. A barrier is a plain difference of energies.", "known_error": "This kind missed its check against measurements. The main methods missed five measured migration volumes, all small, by 93% of their mean size on average. Only one was in a host with a gap, germanium, where r²SCAN has the right sign but over twice the size. No saddle's anisotropy was checked. A migration volume can depend on the supercell's size, mostly in oxides and Ge. In r²SCAN a larger supercell changed 13 of 77 migration volumes by over 10% and 0.5 Å³, with a median of 19% among those. Ten of them were among the 32 in oxides, and two among the five in Ge.", "definitions": "Strain and stress are positive in tension. The conventional cell's a lies along x and its b in the plane of x and y, and tensors are listed as xx, yy, zz, yz, xz and xy. The elastic dipole is minus the formation energy's slope in the strain, with the atoms' chemical potentials fixed. The relaxation volume is that energy's slope in the pressure, where 1 Å³ is 6.24 meV/GPa. It's the crystal's change of volume at a fixed number of sites. An atom's listed neighbours are only its nearest, and may leave out bonds that are over about a tenth longer. A charged defect's values depend on where its electrons go, and have the Fermi level tied to the valence band's top unless they name the conduction band. Where a strain splits either edge, dipoles and slopes take its mean. The barrier is the saddle's energy over the lowest form's, which needn't lie beside it, and leaves out the defect's formation. The migration dipole is the saddle's less the mean over the lowest form's orientations, and a positive migration volume means that pressure raises the barrier. Under biaxial strain the crystal is a film on the named plane with a free face, and under uniaxial stress a bar along the named direction with free sides, both by linear elasticity. Slopes are for the printed orientation under each equivalent plane or direction. The series takes at each sign the one that lowers the energy most, as if the defect could turn, and does so for the form and the saddle separately, so it gives the easiest copy of this hop, which needn't be enough for long-range travel. The barrier's slopes hold only while a strain splits the lowest form's orientations by less than kT.", "notes": ["Another form lay within 0.15 eV of the lowest, and could fall below it under strain.", "This charge needn't be the stable one at a given Fermi level.", "The series changes the barrier by more than the margin at which the search met another path's top. No such rival was strained, so at the larger strains this needn't be the barrier to travel.", "Without strain, one such path runs only along one line, or any equivalent one, and the search found none as low that spreads further."], "host_crystal": {"space_group": "P4_2/mnm", "a_b_c_Å": {"r²SCAN": [4.412, 4.412, 2.87], "HSE06": [4.408, 4.408, 2.861], "PBEsol": [4.428, 4.428, 2.884]}, "volume_per_atom_Å3": {"r²SCAN": 9.31, "HSE06": 9.27, "PBEsol": 9.42}, "bulk_modulus_GPa": {"r²SCAN": 241, "HSE06": 244, "PBEsol": 220}, "elastic_constants_in_r²SCAN_GPa": {"C11": 324, "C12": 181, "C13": 177, "C33": 581, "C44": 157, "C66": 259}, "band_gap_eV": {"r²SCAN": 2.5, "HSE06": 3.85, "PBEsol": 1.58}, "gap_under_pressure_meV_per_GPa": {"r²SCAN": 51.4, "HSE06": 52.8, "PBEsol": 51.4}}, "lowest_form": {"charge": 3, "net_spin_μB": 0, "structure_in_r²SCAN": {"point_group_within_0.1_Å": "m", "in_words": "One Ga lies between the sites, with 4 O at 1.76 to 1.88 Å. One Ge lies between the sites, with 4 O at 1.71 to 1.81 Å. A site of Ge, which in the perfect crystal has 6 neighbours at a mean 1.89 Å, is empty, with 6 O at 1.96 to 2.05 Å from its middle.", "nearest_atoms_Å": ["Ge -1.53 -0.19 0.00", "Ga 1.52 0.18 0.00", "O -1.31 1.50 0.00", "O -0.91 -0.90 -1.47", "O -0.91 -0.90 1.47", "O 1.32 -1.56 0.00", "O 0.90 0.95 -1.52", "O 0.90 0.95 1.52", "O -2.96 -1.30 0.00", "O 3.00 1.35 0.00"]}, "Bader_charges_and_volumes_in_r²SCAN": "Ga +1.97 e and 7.2 Å³; Ge +2.49 e and 6.7 Å³; the perfect host's Ge +2.61 e and 5.9 Å³; the perfect host's O -1.31 e and 11.0 Å³", "elastic_dipole_eV": {"r²SCAN": [24.5, 41.8, 23.9, 0.0, 0.0, -3.1], "HSE06": [25.3, 42.3, 24.4, 0.0, 0.0, -3.4], "PBEsol": [21.4, 39.1, 21.7, 0.0, 0.0, -2.8]}, "relaxation_volume_Å3": {"r²SCAN": 21.1, "HSE06": 21.3, "PBEsol": 21.1}, "relaxation_volume_with_the_Fermi_level_at_the_conduction_band_Å3": {"r²SCAN": 45.8, "HSE06": 46.7, "PBEsol": 45.8}}, "saddle": {"charge": 3, "net_spin_μB": 0, "structure_in_r²SCAN": {"point_group_within_0.1_Å": "-4", "in_words": "One Ga lies between the sites, with 4 O at 1.81 to 1.82 Å. The host's other largest moves are Ge by 0.33 Å, Ge by 0.33 Å, Ge by 0.33 Å and Ge by 0.33 Å.", "nearest_atoms_Å": ["Ga 0.00 0.00 0.00", "O 0.88 1.44 -0.68", "O 1.43 -0.88 0.68", "O -0.88 -1.44 -0.68", "O -1.43 0.88 0.68", "Ge 2.53 -0.04 -0.77", "Ge 0.04 2.53 0.77", "Ge -2.53 0.04 -0.77", "Ge -0.04 -2.53 0.77"]}, "Bader_charges_and_volumes_in_r²SCAN": "Ga +1.95 e and 6.7 Å³", "elastic_dipole_eV": {"r²SCAN": [34.3, 34.3, 14.1, 0.0, 0.0, 0.0], "HSE06": [35.2, 35.2, 13.7, 0.0, 0.0, 0.0], "PBEsol": [31.4, 31.4, 13.8, 0.0, 0.0, 0.0]}, "relaxation_volume_Å3": {"r²SCAN": 20.7, "HSE06": 21.1, "PBEsol": 21.0}, "relaxation_volume_with_the_Fermi_level_at_the_conduction_band_Å3": {"r²SCAN": 45.4, "HSE06": 46.4, "PBEsol": 45.7}}, "hop": {"largest_moves_between_its_ends": "Ga by (0.0, 0.0, -1.4) Å", "barrier_eV": {"r²SCAN": 0.38, "HSE06": 0.4, "PBEsol": 0.36}, "migration_dipole_eV": {"r²SCAN": [1.0, 1.0, -9.9, 0.0, 0.0, 0.0], "HSE06": [1.3, 1.3, -10.8, 0.0, 0.0, 0.0], "PBEsol": [1.1, 1.1, -8.0, 0.0, 0.0, 0.0]}, "migration_volume_Å3": {"r²SCAN": -0.5, "HSE06": -0.3, "PBEsol": -0.2}, "slopes_of_the_barrier": {"meV_per_%_of_biaxial_strain": {"(0 0 1)": {"r²SCAN": -81, "HSE06": -92, "PBEsol": -71}}, "meV_per_%_of_strain_under_uniaxial_stress": {"[1 0 0], [0 1 0]": {"r²SCAN": -21, "HSE06": -25, "PBEsol": -18}}}, "classical_rates_with_an_assumed_prefactor_of_1e13_per_s": {"at_400_°C": {"log10_of_hops_per_s": {"r²SCAN": 10.1, "HSE06": 10.0, "PBEsol": 10.3}, "factor_at_1_GPa_of_pressure": {"r²SCAN": 1.1, "HSE06": 1.0, "PBEsol": 1.0}, "range_of_the_methods_in_decades": 0.3}}}, "agreement_of_the_methods": "Each of the defect's volumes and slopes has 3 methods. Of the 6 that aren't close to zero, they agree on every sign, and their range is a median 2% of the largest size.", "series_in_r²SCAN": {"hydrostatic_pressure": {"volume_change_%": [-1.5, 0.0, 1.5], "pressure_GPa": [3.79, 0.0, -3.44], "lowest_form": {"mean_distance_from_Ga_to_its_4_nearest_O_Å": [1.812, 1.816, 1.821]}, "saddle": {"mean_distance_from_Ga_to_its_4_nearest_O_Å": [1.81, 1.815, 1.821]}, "barrier_eV": [0.369, 0.384, 0.39]}, "biaxial_strain_on_(0 0 1)": {"strain_%": [-2.0, -1.0, 0.0, 1.0, 2.0], "stress_GPa": [-8.91, -4.21, 0.0, 3.72, 6.98], "volume_change_per_unit_strain": 1.39, "lowest_form": {"mean_distance_from_Ga_to_its_4_nearest_O_Å": [1.807, 1.812, 1.816, 1.821, 1.826]}, "saddle": {"mean_distance_from_Ga_to_its_4_nearest_O_Å": [1.8, 1.807, 1.815, 1.824, 1.832]}, "barrier_eV": [0.457, 0.443, 0.384, 0.285, 0.163]}, "uniaxial_stress_along_[1 0 0]_unless_another_is_named": {"strain_%": [-1.0, 0.0, 1.0], "stress_GPa": [-2.09, 0.0, 2.06], "volume_change_per_unit_strain": 0.37, "lowest_form": {"direction": ["[1 0 0]", null, "[0 1 0]"], "mean_distance_from_Ga_to_its_4_nearest_O_Å": [1.819, 1.816, 1.822]}, "saddle": {"mean_distance_from_Ga_to_its_4_nearest_O_Å": [1.814, 1.815, 1.819]}, "barrier_eV": [0.546, 0.384, 0.5]}}, "run_times": ["r²SCAN relaxation and search for lower states of the perfect supercell, in the DFT code (144 atoms): 155 s on 8 vCPUs (Intel Xeon).", "r²SCAN relaxation and search for lower states, in the DFT code (145 atoms): 150 s on 8 vCPUs (AMD EPYC).", "r²SCAN relaxations and searches for lower states under strain of the perfect supercell, in the DFT code, 4 runs (144 atoms): 183 to 333 s each on 8 vCPUs (AMD EPYC).", "r²SCAN relaxations and searches for lower states under strain, in the DFT code (145 atoms): 1,015 s on 8 vCPUs (AMD EPYC 9755).", "r²SCAN saddle search and search for lower states, in the DFT code (145 atoms): 679 s on 8 vCPUs (AMD EPYC).", "r²SCAN saddle searches and searches for lower states under strain, in the DFT code (145 atoms): 804 s on 8 vCPUs (AMD EPYC).", "HSE06 relaxation and search for lower states of the perfect supercell, in the DFT code (144 atoms): 21 s on one H200.", "HSE06 relaxation and search for lower states, in the DFT code (145 atoms): 35 s on one H100.", "HSE06 saddle search and search for lower states, in the DFT code (145 atoms): 31 s on one H100.", "PBEsol relaxation and search for lower states of the perfect supercell, in the DFT code (144 atoms): 51 s on 8 vCPUs (AMD EPYC).", "PBEsol relaxation and search for lower states, in the DFT code (145 atoms): 299 s on 8 vCPUs (Intel Xeon).", "PBEsol saddle search and search for lower states, in the DFT code (145 atoms): 64 s on 8 vCPUs (AMD EPYC)."]}